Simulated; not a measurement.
{"title": "the first reaction of F₂ near the Si–Si dimer bond of (*Si)₂(*SiH)SiH, on Si(100)-(2×1), with one H on each dimer atom (doped with As)", "sort": "an etchant's first reaction at a bond", "process": "chemical etching, by neutral molecules or atoms in a vacuum, with no ions, light or solvent", "equation": "the surface + F₂(g) → F (on a further Si56) + F (on its neighbour Si52), with the surface's Si51–Si56 parted", "notation": "A star marks an atom that is bound to the rest of the solid, a dot a dangling bond, and (g) one molecule or atom in the gas.", "surface": "Si(100)-(2×1), with one H on each dimer atom. As took the place of one Si atom below the surface, two bonds from the reacting atom. The cell is neutral.", "molecules": ["F₂, fluorine"], "method": {"slab": "The slab was cut from the bulk crystal, with 7 atomic layers and an H-capped back. The lowest 2 layers and their H are held. For this record DFT relaxed all but the 32 held atoms of the slab's 80 (Si₅₅AsH₂₄), in a periodic cell of 10.87 by 10.87 Å at 90° (1.18 nm²) that is 25 Å high.", "dft": "Plane-wave PAW DFT, with a cutoff of 570 eV (around which the plane waves fade out), a 2×2 mesh of k-points shifted from Γ by 0.5 and 0.5 of a step, Gaussian smearing of 0.01 eV and a dipole correction. Each gas is one molecule in a box, at the same cutoff. Structures were converged on r²SCAN+rVV10's own forces, to 0.03 eV/Å unless a doubt says otherwise, by our optimiser, in which a learned potential only chooses the next point. Each energy is then a single point with a search for lower electronic states, magnetic ones included. The values in HSE06-D3(BJ), rev-vdW-DF2 and RPBE are such single points on r²SCAN+rVV10's structures, and not those methods' own minima or saddles. RPBE has no dispersion term, so can put a state that dispersion binds, as it does a large adsorbed molecule, far too high. The values on a finer k-mesh are single points on the same structures.", "search": "Paths were searched with the potential PET-MAD (PET-MAD-S 1.6, learned from r²SCAN without spin), with D3(BJ) added. From 3 choices of reacting atoms it relaxed 80 poses with the bonds half made, tried to climb from 16 of them to saddles, and drove the bonds from 10 other starts, and found 10 paths, repeats included. The choices were of these sorts: end on; side on. One of the lowest paths was then tried in DFT. A lower path, or another reaction altogether, may exist. Any barrier between the gas and the path's start wasn't searched for in DFT. Beside those counts, a second search from 40 new starts, with another learned potential, offered DFT no further path. Paths that begin after some other reaction were refused.", "zero_point_terms": "They are harmonic, from the vibrations of 12 atoms at and around the reacting bonds, with all the others held.", "warnings": "The optimiser's points go through the program's interface for dynamics, which can warn of a trajectory's energy whenever the search jumps to an unrelated structure. A real change of electronic state at a given structure shows against its single point, and is then listed as a doubt."}, "known_errors": ["Where 17 saddles from the same search were set against experiments, mostly for small molecules on silicon and metals, r²SCAN+rVV10's energy from the gas was off by 0.38 eV on average (70% of their mean size), and too low in 16. Against seven measured activation energies of eliminations from silanes, halodisilanes and germanes in the gas, r²SCAN+rVV10 with zero-point terms was off by 0.18 eV on average (8%), and missed our mark on the changes between like reactions (0.28 eV off, or about 100% of their mean size). On those molecules ωB97M-V (7%) and CCSD(T) (5%) met our marks. The highest step of one atom's removal didn't predict the measured activation energies of eight whole etches of Si and SiO₂, and missed our mark. Three of those, all by halogens or their atoms, had a stage for which no path to a stable product was found, and the other five were off by 0.8 eV on average (about 80%).", "In a random 44 steps with a whole barrier, a harder search from another seed moved that by a mean 0.04 eV (3%), and lowered no highest saddle by over 0.05 eV, but in two it found only a barrier 0.3 or 0.5 eV (5 or 48%) higher. Of eight with a partial or stray path, it lowered one by 1.05 eV (75% of those barriers' mean). Of 11 with no barrier, it gave a saddle in one. ", "Energies are electronic ones, extrapolated to no smearing, with no zero-point, thermal or entropy terms and no spin–orbit coupling. They hold for this slab and coverage, and the slab's size wasn't varied for this case.", "Only this bond was searched, so the etchant may react more easily at another. ", "One dopant atom in so small a slab is very heavy doping (about 2% of its Si atoms), with no depletion layer. Where its carrier leaves the band for the reacting site, the k-mesh is coarse: in the DFT code a finer one lowered two such barriers on B-doped Si by 0.09 eV (6%)."], "doubts": ["This is the flat monohydride, whereas a wafer that was last cleaned in HF is rougher and richer in H.", "Some of these results are doubtful; see the notes after them."], "reacting_bonds": {"mechanism_searched": "A search for the cleavage of just this bond found no path from the whole etchant and surface. So this one asked only for one F–F bond's parting beside it, and the equation tells what followed.", "how_the_search_began": "side on", "bonds_to_break": ["F81–F82"], "pairs_that_the_search_drew_together": ["Si49–F81", "Si52–F82"], "bonds_free_to_break_or_stay": ["Si49–Si52"]}, "outcome": "No barrier was found along this path. DFT followed it downhill to the reacted state. It starts 1.52 eV below the reactants apart, with the gas's nearest atom 2.4 Å from one of the surface's.", "values": [{"quantity": "barrier from the path's start to its end", "definition": "No saddle was found, in r²SCAN+rVV10. The other methods didn't test that.", "eV": {"r²SCAN+rVV10": 0.0}}, {"quantity": "reaction energy", "definition": "The energy of the path's end less that of the reactants apart. It's negative where the step releases energy. The product is the minimum in which this path ends, and may not be the lowest.", "eV": {"r²SCAN+rVV10": -6.49, "HSE06-D3(BJ)": -6.3, "rev-vdW-DF2": -6.19, "RPBE": -5.69, "r²SCAN+rVV10 on a finer k-mesh": -6.55}, "agreement": "The slab's 3 methods with dispersion agree on the sign, and span 0.30 eV, or 5% of r²SCAN+rVV10's value. RPBE, without dispersion, has the same sign as r²SCAN+rVV10.", "zero_point_term_to_add_eV": {"r²SCAN+rVV10": 0.05}}], "states": {"about": "All of these are r²SCAN+rVV10's, unless a key names another method. An atom's number is its place in the cell, and a bonded neighbour is any atom within about 1.3 times the sum of the covalent radii, which at a saddle can be a mere contact. Energies count from the surface before the step, with any arriving gas far away. Stiff vibrations are the harmonic ones above 1300 cm⁻¹, of the atoms around the reacting bonds alone. Bader's charges are left out where their basins were doubtful, and on a slab with covalent bonds between like atoms, where their signs can mislead. Löwdin's are on another scale, and are too positive by the electrons that their orbitals miss, as their mean shows. Atoms' moments are Hirshfeld's. A slab's gap and edges are those of the whole thin slab at its k-points, surface states and underside included, so they aren't the material's own. Those points omit Γ, so they can overstate even the slab's gap, and serve only to compare states. Where a molecule has no bound empty level, its LUMO is a state of its box. The dipole is the whole cell's, and is positive where its positive end is on top.", "in_order": [{"state": "the surface before the step", "is": "a minimum", "lengths_Å": {"Si49–Si52": 2.39}, "stiff_vibrations_per_cm": [2152, 2159], "bonded_neighbours_Å": {"Si49": "H73 1.49, Si48 2.34, Si41 2.35, Si52 2.39", "Si52": "H76 1.49, Si43 2.34, Si44 2.35, Si49 2.39"}, "loewdin_charges_e": {"Si49": 0.14, "Si52": 0.14, "mean of all atoms": 0.04}, "gap_eV": {"r²SCAN+rVV10": 0.0, "HSE06-D3(BJ)": 0.0}, "dipole_e_Å": 0.02}, {"state": "the arriving gas", "is": "a molecule of F₂", "lengths_Å": {"F81–F82": 1.4}, "bonded_neighbours_Å": {"F81": "F82 1.40", "F82": "F81 1.40"}, "loewdin_charges_e": {"F81": 0.02, "F82": 0.02, "mean of all atoms": 0.02}, "homo_lumo_gap_eV": {"r²SCAN+rVV10": 4.73, "HSE06-D3(BJ)": 7.19}}, {"state": "the path's start", "is": "no minimum, but the point from which DFT's free relaxation began, as the potential's search placed it", "energy_eV": -1.52, "lengths_Å": {"F81–F82": 2.0, "Si49–F81": 3.77, "Si52–F82": 3.47, "Si49–Si52": 2.4}}, {"state": "the path's end", "is": "a minimum", "energy_eV": -6.49, "lengths_Å": {"F81–F82": 3.04, "Si49–F81": 4.2, "Si52–F82": 1.67, "Si49–Si52": 2.42}, "stiff_vibrations_per_cm": [2137, 2164], "bonded_neighbours_Å": {"Si49": "H73 1.49, Si41 2.35, Si48 2.37, Si52 2.42", "Si52": "H76 1.49, F82 1.67, Si43 2.38, Si49 2.42, Si44 2.65", "F81": "Si56 1.61", "F82": "Si52 1.67"}, "loewdin_charges_e": {"Si49": 0.13, "Si52": 0.67, "F81": -0.47, "F82": -0.52, "mean of all atoms": 0.04}, "moments_muB": {"cell": 1.0, "Si51": 0.58}, "gap_eV": {"r²SCAN+rVV10": 1.2, "HSE06-D3(BJ)": 1.55}, "dipole_e_Å": -0.39, "other_bonds_since_the_reactants": "Si56–F81 formed, and Si51–Si56 parted"}]}, "structures": {"about": "Positions in Å of the reacting groups and the atoms that hold them, with the vacuum along +z. The minima and saddles are r²SCAN+rVV10's. The slab is periodic in its plane, so two bonded atoms may be printed a cell apart.", "the path's start": "Si41 4.11 6.71 13.81; Si43 3.99 1.43 13.83; Si44 6.71 4.11 13.81; Si48 1.42 3.99 13.84; Si49 3.21 4.91 15.08; Si52 4.91 3.21 15.09; Si56 0.51 2.22 15.12; H73 2.86 5.38 16.44; H76 5.34 2.87 16.46; F81 2.08 2.53 17.78; F82 3.79 3.36 18.36", "the path's end": "Si41 4.14 6.74 13.71; Si43 4.08 1.41 13.81; Si44 6.56 4.01 13.82; Si48 1.43 4.05 13.78; Si49 3.22 5.00 14.99; Si52 4.65 3.09 15.40; Si56 -0.10 2.81 15.07; H73 2.76 5.59 16.29; H76 5.81 3.05 16.33; F81 0.53 2.08 16.35; F82 3.53 2.55 16.52"}, "notes_on_the_results": {"doubts": ["By the path's end, Si51–Si56 parted too. The search didn't ask for that, and the energies include it."]}, "run_times": ["r²SCAN+rVV10 relaxation, with the learned potential PET-MAD choosing the steps, 6 runs (80 to 82 atoms): 101 to 832 s each on 16 vCPUs (AMD EPYC, Intel Xeon).", "r²SCAN+rVV10 single point, with a search for lower electronic states, 12 runs (80 to 82 atoms): 71 to 1,052 s each on 16 vCPUs (AMD EPYC, Intel Xeon).", "search for the step's paths with the learned potential PET-MAD and D3(BJ), 2 runs (82 atoms): 360 to 3,063 s each on 16 vCPUs (AMD EPYC, Intel Xeon).", "starts for a second search with the learned potential PET-MAD and D3(BJ), 2 runs (82 atoms): 147 to 277 s each on 8 vCPUs (AMD EPYC, Intel Xeon).", "searches for saddles and their ends with a learned potential, and not DFT, 2 runs (82 atoms): 16 to 63 s each on one shared H100.", "search for the lowest product with the learned potential PET-MAD and D3(BJ) (82 atoms): 151 s on 16 vCPUs (Intel Xeon).", "r²SCAN+rVV10 relaxation of a molecule in the DFT code, with the learned potential PET-MAD choosing the steps (2 atoms): 16 s on 8 vCPUs (AMD EPYC).", "r²SCAN+rVV10 single point of a molecule in the DFT code, with a search for lower electronic states, 2 runs (2 atoms): 15 to 18 s each on 8 vCPUs (AMD EPYC).", "rev-vdW-DF2 single point of a molecule in the DFT code, with a search for lower electronic states (2 atoms): 8 s on 8 vCPUs (AMD EPYC).", "RPBE single point of a molecule in the DFT code, with a search for lower electronic states (2 atoms): 5 s on 8 vCPUs (AMD EPYC).", "HSE06-D3(BJ) single point of a molecule in the DFT code, with a search for lower electronic states (2 atoms): 14 s on 8 vCPUs (AMD EPYC).", "rev-vdW-DF2 single point, with a search for lower electronic states, 4 runs (80 to 82 atoms): 59 to 197 s each on 16 vCPUs (AMD EPYC, Intel Xeon).", "RPBE single point, with a search for lower electronic states, 4 runs (80 to 82 atoms): 46 to 184 s each on 16 vCPUs (AMD EPYC, Intel Xeon).", "HSE06-D3(BJ) single point, with a search for lower electronic states, 4 runs (80 to 82 atoms): 253 to 766 s each on 16 vCPUs (AMD EPYC, Intel Xeon).", "r²SCAN+rVV10 force constants by finite differences in the DFT code, 4 runs (80 to 82 atoms): 1,443 to 1,989 s each on 16 vCPUs (AMD EPYC 9755).", "r²SCAN+rVV10 force constants by finite differences in the DFT code (2 atoms): 20 s on 8 vCPUs (AMD EPYC).", "r²SCAN+rVV10 search for saddles and their ends in the DFT code, with the learned potential PET-MAD choosing the steps (82 atoms): 578 s on 16 vCPUs (AMD EPYC).", "search for open lines to the bond with the learned potential PET-MAD and D3(BJ) (82 atoms): 550 s on 16 vCPUs (AMD EPYC).", "r²SCAN+rVV10 search for a direct attack in the DFT code, with the learned potential PET-MAD choosing the steps (82 atoms): 1,058 s on 16 vCPUs (AMD EPYC).", "search for an intact product with the learned potential PET-MAD and D3(BJ) (82 atoms): 197 s on 16 vCPUs (AMD EPYC)."]}